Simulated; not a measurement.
{"formula": "SrCo3Ga2", "space_group": "P6/mmm", "property": "electric field gradients and quadrupole couplings", "method": {"name": "r²SCAN", "program": "dft", "known_error": "In our tests on 74 crystals, none a known magnet or with a U, 83 quadrupole couplings lay typically 10% from the measured ones, but small ones can be far off, and in four salts with nearly degenerate d orbitals Fe's Mössbauer splittings were mostly 1.6 to 3 times too large."}, "notes": ["The gradients are for atoms at rest. Vzz is the tensor's principal value of largest size. A coupling is the size of eQVzz/h, for the isotope's tabulated quadrupole moment Q (Stone, IAEA, INDC(NDS)-0833, 2021).", "The gradients are those of the magnetic state, whose order, uneven filling of the orbitals or slight distortion can give a site a gradient or an asymmetry that the structure's symmetry forbids. Where it makes a site's atoms differ, the largest is given. An NQR line leaves out the hyperfine field of that order, which would split it.", "The remaining notes are on the crystal's structure and ground state.", "r²SCAN puts the magnetic metals Cr, Fe and Co too low in energy beside many of their compounds, so one that has been made can seem unstable, most of all where that element is among its competing phases.", "r²SCAN can give a metal moments that are too large, or that the real one lacks, and can choose the wrong order."], "caution": "Some of these results are doubtful; see the notes after them.", "structure": {"cell": {"a": 5.444, "c": 3.79}, "sites": [["Sr", "1a", 0, 0, 0], ["Co", "3g", 0.5, 0, 0.5], ["Ga", "2c", "1/3", "2/3", 0]], "relaxed_in": "r²SCAN", "starting_structure": "a calculated one from the Alexandria database"}, "values": {"sites": {"Sr": {"Vzz_1e21_V_per_m2": 1.67, "asymmetry": 0.0, "isotope": "87Sr", "quadrupole_coupling_size_MHz": 12.3, "highest_NQR_line_MHz": 2.05}, "Co": {"Vzz_1e21_V_per_m2": 3.87, "asymmetry": 0.39, "isotope": "59Co", "quadrupole_coupling_size_MHz": 39.3, "highest_NQR_line_MHz": 8.29}, "Ga": {"Vzz_1e21_V_per_m2": -5.63, "asymmetry": 0.0, "Vzz_axis": "along c", "isotope": "69Ga", "quadrupole_coupling_size_MHz": 23.3, "highest_NQR_line_MHz": 11.6}}}, "ground_state": {"method": "r²SCAN", "program": "dft", "energy_above_hull_meV_per_atom": 235, "magnetic_order": "ferromagnetic", "kind_of_order_is_decided_in_this_method": false}, "notes_on_the_results": {"notes": ["By Löwdin's projections, Ga's p orbital along the axis of Vzz holds 0.93 electrons, and the two across it 0.81 each on average. These counts move charge from anions to cations, so they compare only between sites with like neighbours, and to about 0.03 electron. In our tests an imbalance of under 0.2 electron followed the gradient poorly.", "At Sr and Co, a coarser mesh of k-points may change the gradient by up to a quarter, or by 0.04 × 10²¹ V/m² where it is small.", "The remaining notes are on the crystal's structure and ground state.", "The search of magnetic orders also led to another form, with space group P6/mmm and 16.03 Å³ per atom, which is 5 meV per atom lower, and which the energy above the hull doesn't count.", "The magnetic order is undecided, since the lowest states are too close to rank with confidence."]}, "run_times": {"this_property": ["r²SCAN single point with electric field gradients, 2 runs (6 atoms, spin-polarised): 47 s (2,448 k-points) and 87 s (4,950 k-points) on 16 vCPUs (Intel Xeon).", "r²SCAN single point (6 atoms, 1,134 k-points, spin-polarised): 1.8 min on 4 vCPUs (Intel Xeon).", "Together these used 43 vCPU-minutes."]}}